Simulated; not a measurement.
{"formula": "CsAg2InCl6", "space_group": "R3", "property": "Bader charges", "method": {"name": "r²SCAN+rVV10, with Bader's analysis of the density", "program": "our DFT code", "known_error": "In our tests on over 100 crystals, our DFT code's and VASP's mean charges of an element differed by 0.01 e in the median, and by about 0.3 e at most, in perchlorates, where our DFT code's match a calculation with all the electrons."}, "notes": ["A Bader charge is not an oxidation state: in a salt it's usually smaller, and in an alloy it also counts how the atoms share the space.", "Our own script averages the atoms' charges, and gives any maximum of the density on a bond between two like atoms of a non-metal or metalloid to those atoms.", "The remaining notes are on the crystal's structure and ground state.", "r²SCAN+rVV10 puts Cu's and Ag's filled d levels too high, so such a compound's gap is typically 1 to 2 eV too narrow, and can close."], "structure": {"cell": {"a": 6.921, "c": 19.296}, "sites": [["Cs", "3a", 0, 0, 0], ["Ag", "3a", 0, 0, 0.201], ["Ag", "3a", 0, 0, 0.7336], ["In", "3a", 0, 0, 0.5446], ["Cl", "9b", 0.0176, 0.3168, 0.4719], ["Cl", "9b", 0.135, 0.7924, 0.295]], "relaxed_in": "r²SCAN+rVV10", "starting_structure": "a calculated one from the Alexandria database"}, "values": {"mean_charges_e": {"Cs": 0.87, "Ag": 0.62, "In": 1.73, "Cl": -0.64}, "mean_basin_volumes_Å3": {"Cs": 36.7, "Ag": 20.3, "In": 14.1, "Cl": 29.1}}, "ground_state": {"method": "r²SCAN+rVV10", "program": "our DFT code", "energy_above_hull_meV_per_atom": 60, "magnetic_order": "none"}, "run_times": {"this_property": ["Our DFT code, r²SCAN+rVV10 single point with Bader charges (10 atoms, 196 k-points): 79 s on 4 vCPUs (Intel Xeon)."]}}